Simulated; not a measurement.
{"series": "Ions by the loss of NMe2 from Y(NMe2)2X, in the gas", "what_changes": "the ligand X", "about": "These values are gathered from the members' own records, and the series may have further members that aren't given here. A pair of members is compared in the methods that have both. The methods disagree on it if two put it in opposite orders, each by more than any stated margin, and it's otherwise too close to tell if one is within that margin. Signs are counted likewise. A percentage is null where the mean size is within the margin. Agreement between methods doesn't show that they're right.", "quantities": [{"quantity": "the threshold at 0 K of dissociative attachment, with the electron on what is lost, in eV", "methods_and_checks": ["A threshold is the least energy that an electron has to bring for the parts at rest, with no barrier or resonance calculated, and a negative one means that the step gives out energy. Single points in PySCF, in a triple-zeta basis with diffuse functions (quadruple zeta for CCSD(T)), on ωB97X-D3(BJ) structures, with a shared spin–orbit shift and, unless the value is vertical, zero-point energy. A member may never have been made. Each ion has the lowest form that any start reached. Other isomers weren't searched for, and may lie lower. Thresholds of attachment aren't checked against measurements."], "members": [{"member": "e⁻ + YH(NMe2)2 → YH(NMe2) + NMe2⁻ (X = H)", "ωB97M-V": 3.26, "PBE0-D3(BJ)": 3.16, "r²SCAN-D4": 3.08, "B2GP-PLYP-D3(BJ)": 3.27, "CCSD(T)": 3.27}, {"member": "e⁻ + Y(NH2)(NMe2)2 → Y(NH2)(NMe2) + NMe2⁻ (X = NH2, amido)", "ωB97M-V": 3.15, "PBE0-D3(BJ)": 3.02, "r²SCAN-D4": 2.93, "B2GP-PLYP-D3(BJ)": 3.14, "CCSD(T)": 3.13}, {"member": "e⁻ + Y(NMe2)3 → Y(NMe2)2 + NMe2⁻ (X = NMe2, dimethylamido)", "ωB97M-V": 3.1, "PBE0-D3(BJ)": 2.94, "r²SCAN-D4": 2.87, "B2GP-PLYP-D3(BJ)": 3.08}, {"member": "e⁻ + Y(NMe2)2(OH) → Y(NMe2)(OH) + NMe2⁻ (X = OH, hydroxo)", "ωB97M-V": 3.07, "PBE0-D3(BJ)": 2.95, "r²SCAN-D4": 2.85, "B2GP-PLYP-D3(BJ)": 3.06, "CCSD(T)": 3.06}], "agreement": {"margin": 0.05, "all methods": {"on_each_member's_sign": {"agree": 4, "disagree": 0}, "on_each_pair's_order": {"agree": 4, "disagree": 0, "too_close_to_tell": 2}}, "PBE0-D3(BJ) against ωB97M-V": {"on_each_member's_sign": {"agree": 4, "disagree": 0}, "on_each_pair's_order": {"agree": 4, "disagree": 0, "too_close_to_tell": 2}, "mean_difference": -0.127, "mean_absolute_difference_as_percent_of_the_mean_size": 4.1, "mean_absolute_difference_in_changes_between_members_as_percent_of_their_mean_size": 30.6}, "r²SCAN-D4 against ωB97M-V": {"on_each_member's_sign": {"agree": 4, "disagree": 0}, "on_each_pair's_order": {"agree": 4, "disagree": 0, "too_close_to_tell": 2}, "mean_difference": -0.212, "mean_absolute_difference_as_percent_of_the_mean_size": 6.8, "mean_absolute_difference_in_changes_between_members_as_percent_of_their_mean_size": 24.2}, "B2GP-PLYP-D3(BJ) against ωB97M-V": {"on_each_member's_sign": {"agree": 4, "disagree": 0}, "on_each_pair's_order": {"agree": 4, "disagree": 0, "too_close_to_tell": 2}, "mean_difference": -0.0075, "mean_absolute_difference_as_percent_of_the_mean_size": 0.4, "mean_absolute_difference_in_changes_between_members_as_percent_of_their_mean_size": 14.5}, "CCSD(T) against ωB97M-V": {"on_each_member's_sign": {"agree": 3, "disagree": 0}, "on_each_pair's_order": {"agree": 3, "disagree": 0}, "mean_difference": -0.00667, "mean_absolute_difference_as_percent_of_the_mean_size": 0.4, "mean_absolute_difference_in_changes_between_members_as_percent_of_their_mean_size": 15.8}}}, {"quantity": "the threshold at 0 K of dissociative ionisation, in eV", "methods_and_checks": ["A threshold is the least energy that an electron has to bring for the parts at rest, with no barrier or resonance calculated, and a negative one means that the step gives out energy. Single points in PySCF, in a triple-zeta basis with diffuse functions (quadruple zeta for CCSD(T)), on ωB97X-D3(BJ) structures, with a shared spin–orbit shift and, unless the value is vertical, zero-point energy. A member may never have been made. Each ion has the lowest form that any start reached. Other isomers weren't searched for, and may lie lower. The check that follows covers only the members that are marked as within it. On 16 measured thresholds of dissociative ionisation (of halomethanes, three hydrides and three carbonyls), ωB97M-V is off by a mean of 0.25 eV (2.1%), which passes the limit of 3% that was set beforehand, as do its trends."], "members": [{"member": "e⁻ + YH(NMe2)2 → YH(NMe2)⁺ + NMe2 + 2 e⁻ (X = H)", "ωB97M-V": 9.24, "PBE0-D3(BJ)": 9.12, "r²SCAN-D4": 9.01, "B2GP-PLYP-D3(BJ)": 9.31, "CCSD(T)": 9.39}, {"member": "e⁻ + Y(NH2)(NMe2)2 → Y(NH2)(NMe2)⁺ + NMe2 + 2 e⁻ (X = NH2, amido)", "ωB97M-V": 8.85, "PBE0-D3(BJ)": 8.71, "r²SCAN-D4": 8.58, "B2GP-PLYP-D3(BJ)": 8.92, "CCSD(T)": 9.0}, {"member": "e⁻ + Y(NMe2)3 → Y(NMe2)2⁺ + NMe2 + 2 e⁻ (X = NMe2, dimethylamido)", "ωB97M-V": 8.69, "PBE0-D3(BJ)": 8.51, "r²SCAN-D4": 8.4, "B2GP-PLYP-D3(BJ)": 8.71}, {"member": "e⁻ + Y(NMe2)2(OH) → Y(NMe2)(OH)⁺ + NMe2 + 2 e⁻ (X = OH, hydroxo)", "ωB97M-V": 8.82, "PBE0-D3(BJ)": 8.69, "r²SCAN-D4": 8.54, "B2GP-PLYP-D3(BJ)": 8.89, "CCSD(T)": 8.97}], "agreement": {"margin": 0.05, "all methods": {"on_each_member's_sign": {"agree": 4, "disagree": 0}, "on_each_pair's_order": {"agree": 5, "disagree": 0, "too_close_to_tell": 1}}, "PBE0-D3(BJ) against ωB97M-V": {"on_each_member's_sign": {"agree": 4, "disagree": 0}, "on_each_pair's_order": {"agree": 5, "disagree": 0, "too_close_to_tell": 1}, "mean_difference": -0.143, "mean_absolute_difference_as_percent_of_the_mean_size": 1.6, "mean_absolute_difference_in_changes_between_members_as_percent_of_their_mean_size": 11.3}, "r²SCAN-D4 against ωB97M-V": {"on_each_member's_sign": {"agree": 4, "disagree": 0}, "on_each_pair's_order": {"agree": 5, "disagree": 0, "too_close_to_tell": 1}, "mean_difference": -0.268, "mean_absolute_difference_as_percent_of_the_mean_size": 3.0, "mean_absolute_difference_in_changes_between_members_as_percent_of_their_mean_size": 11.3}, "B2GP-PLYP-D3(BJ) against ωB97M-V": {"on_each_member's_sign": {"agree": 4, "disagree": 0}, "on_each_pair's_order": {"agree": 5, "disagree": 0, "too_close_to_tell": 1}, "mean_difference": 0.0575, "mean_absolute_difference_as_percent_of_the_mean_size": 0.6, "mean_absolute_difference_in_changes_between_members_as_percent_of_their_mean_size": 8.9}, "CCSD(T) against ωB97M-V": {"on_each_member's_sign": {"agree": 3, "disagree": 0}, "on_each_pair's_order": {"agree": 2, "disagree": 0, "too_close_to_tell": 1}, "mean_difference": 0.15, "mean_absolute_difference_as_percent_of_the_mean_size": 1.7, "mean_absolute_difference_in_changes_between_members_as_percent_of_their_mean_size": 0.0}}}, {"quantity": "the threshold at 0 K of dissociative attachment, with the electron on what remains, in eV", "methods_and_checks": ["A threshold is the least energy that an electron has to bring for the parts at rest, with no barrier or resonance calculated, and a negative one means that the step gives out energy. Single points in PySCF, in a triple-zeta basis with diffuse functions (quadruple zeta for CCSD(T)), on ωB97X-D3(BJ) structures, with a shared spin–orbit shift and, unless the value is vertical, zero-point energy. A member may never have been made. Each ion has the lowest form that any start reached. Other isomers weren't searched for, and may lie lower. Thresholds of attachment aren't checked against measurements."], "members": [{"member": "e⁻ + YH(NMe2)2 → YH(NMe2)⁻ + NMe2 (X = H)", "ωB97M-V": 2.97, "PBE0-D3(BJ)": 2.88, "r²SCAN-D4": 2.87, "B2GP-PLYP-D3(BJ)": 2.99, "CCSD(T)": 2.81}, {"member": "e⁻ + Y(NH2)(NMe2)2 → Y(NH2)(NMe2)⁻ + NMe2 (X = NH2, amido)", "ωB97M-V": 2.86, "PBE0-D3(BJ)": 2.78, "r²SCAN-D4": 2.76, "B2GP-PLYP-D3(BJ)": 2.88, "CCSD(T)": 2.72}, {"member": "e⁻ + Y(NMe2)3 → Y(NMe2)2⁻ + NMe2 (X = NMe2, dimethylamido)", "ωB97M-V": 2.81, "PBE0-D3(BJ)": 2.72, "r²SCAN-D4": 2.69, "B2GP-PLYP-D3(BJ)": 2.85}, {"member": "e⁻ + Y(NMe2)2(OH) → Y(NMe2)(OH)⁻ + NMe2 (X = OH, hydroxo)", "ωB97M-V": 2.77, "PBE0-D3(BJ)": 2.68, "r²SCAN-D4": 2.66, "B2GP-PLYP-D3(BJ)": 2.78, "CCSD(T)": 2.64}], "agreement": {"margin": 0.05, "all methods": {"on_each_member's_sign": {"agree": 4, "disagree": 0}, "on_each_pair's_order": {"agree": 4, "disagree": 0, "too_close_to_tell": 2}}, "PBE0-D3(BJ) against ωB97M-V": {"on_each_member's_sign": {"agree": 4, "disagree": 0}, "on_each_pair's_order": {"agree": 4, "disagree": 0, "too_close_to_tell": 2}, "mean_difference": -0.0875, "mean_absolute_difference_as_percent_of_the_mean_size": 3.1, "mean_absolute_difference_in_changes_between_members_as_percent_of_their_mean_size": 4.6}, "r²SCAN-D4 against ωB97M-V": {"on_each_member's_sign": {"agree": 4, "disagree": 0}, "on_each_pair's_order": {"agree": 4, "disagree": 0, "too_close_to_tell": 2}, "mean_difference": -0.108, "mean_absolute_difference_as_percent_of_the_mean_size": 3.8, "mean_absolute_difference_in_changes_between_members_as_percent_of_their_mean_size": 10.8}, "B2GP-PLYP-D3(BJ) against ωB97M-V": {"on_each_member's_sign": {"agree": 4, "disagree": 0}, "on_each_pair's_order": {"agree": 4, "disagree": 0, "too_close_to_tell": 2}, "mean_difference": 0.0225, "mean_absolute_difference_as_percent_of_the_mean_size": 0.8, "mean_absolute_difference_in_changes_between_members_as_percent_of_their_mean_size": 13.8}, "CCSD(T) against ωB97M-V": {"on_each_member's_sign": {"agree": 3, "disagree": 0}, "on_each_pair's_order": {"agree": 3, "disagree": 0}, "mean_difference": -0.143, "mean_absolute_difference_as_percent_of_the_mean_size": 5.0, "mean_absolute_difference_in_changes_between_members_as_percent_of_their_mean_size": 15.0}}}]}